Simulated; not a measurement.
{"formula": "C18H20N2O14S2", "space_group": "P-1", "property": "refractive index and optical absorption", "method": {"name": "r²SCAN+rVV10 by independent particles, moved to HSE06's gap, without excitons, local fields, phonons or spin–orbit coupling", "program": "dft", "known_error": "In our tests on three crystals of molecules or rare-gas atoms the refractive index was 6 to 9% too high, partly because their relaxed cells are denser than the measured ones."}, "notes": ["Local fields, which are strong in a molecule or a molecular ion, would lower the index most along its bonds, and can halve the birefringence, though they hardly changed a carbonate's.", "The onsets rest on HSE06's gap, which is too narrow in such crystals, and leave out excitons, which lower a real edge and so take back much of that error, or reverse it. In our two tests, that gap lay 0.3 and 0.4 eV above the measured edge of absorption.", "Coordinates of k are in the reciprocal axes of the conventional cell."], "caution": "Some of these results are doubtful; see the notes after them.", "structure": {"cell": {"a": 6.619, "b": 6.795, "c": 12.727, "alpha": 100.4, "beta": 95.96, "gamma": 107.49}, "sites": [["C", "2i", 0.0169, 0.2297, 0.3297], ["C", "2i", 0.08, 0.2744, 0.5237], ["C", "2i", 0.144, 0.7904, 0.4772], ["C", "2i", 0.1577, 0.2817, 0.4264], ["C", "2i", 0.205, 0.831, 0.671], ["C", "2i", 0.2278, 0.3313, 0.6267], ["C", "2i", 0.2849, 0.8414, 0.5754], ["C", "2i", 0.3856, 0.2958, 0.9961], ["C", "2i", 0.3991, 0.6223, 0.9579], ["H", "2i", 0.0991, 0.7616, 0.327], ["H", "2i", 0.1549, 0.6179, 0.151], ["H", "2i", 0.1137, 0.3584, 0.9226], ["H", "2i", 0.1682, 0.8549, 0.1469], ["H", "2i", 0.3294, 0.3289, 0.4279], ["H", "2i", 0.3155, 0.8716, 0.7467], ["H", "2i", 0.2858, 0.1343, 0.9904], ["H", "2i", 0.3095, 0.7122, 0.9238], ["H", "2i", 0.4565, 0.8935, 0.5758], ["H", "2i", 0.4702, 0.5747, 0.313], ["O", "2i", 0.056, 0.844, 0.8807], ["O", "2i", 0.1098, 0.7058, 0.1059], ["O", "2i", 0.1664, 0.3312, 0.7153], ["O", "2i", 0.2247, 0.8078, 0.3863], ["O", "2i", 0.2518, 0.4597, 0.2142], ["O", "2i", 0.2691, 0.1096, 0.2077], ["O", "2i", 0.4314, 0.3827, 0.6163], ["N", "2i", 0.2924, 0.4207, 0.9554], ["S", "2i", 0.1241, 0.236, 0.2088]], "relaxed_in": "r²SCAN+rVV10", "starting_structure": "a measured one from the Crystallography Open Database"}, "values": {"refractive_index_at_long_wavelengths": 1.74, "electronic_permittivity": 3.03, "refractive_index_at_589_nm": 1.79, "refractive_index_at_589_nm_by_polarisation": {"at 14° from b": 1.62, "at 33° from a": 1.85, "at 31° from c": 1.88}, "birefringence_at_long_wavelengths": 0.234, "birefringence_at_589_nm": 0.264, "abbe_number": null, "onset_of_direct_absorption_at_1_per_μm_eV": 3.73, "onset_above_band_gap_eV": 1.39, "onset_of_direct_absorption_at_10_per_μm_eV": 4.26, "direct_absorption_at_589_nm_per_μm": 0, "efficiency_of_an_ideal_solar_cell_0.5_μm_thick_by_direct_absorption_percent": 1.2}, "ground_state": {"method": "r²SCAN+rVV10", "program": "dft", "energy_above_hull_meV_per_atom": 184, "magnetic_order": "none"}, "notes_on_the_results": {"notes": ["Every transition is moved up by 0.85 eV, which makes the least direct gap 2.35 eV, as in HSE06. That is also its band gap, to within 0.02 eV.", "The transition across r²SCAN+rVV10's least direct gap, at the zone-boundary point k = (0.5, 0, 0), is forbidden or nearly so: its Kane energy 2|p|²/m is under 0.01 eV. The first transition at that point whose mean Kane energy is 1 eV or more lies 2.09 eV higher.", "Direct absorption that is under 1 per μm, but can still matter in a thick piece, begins at the least direct gap of 2.35 eV.", "Some polarisation reaches 1 per μm at 3.44 eV, but from 3.93 to 4.09 eV none does, and only at 4.46 eV do they all. The first polarisation lies at 28° from c and the last at 50° from c, 47° apart. In between, the strongest absorption falls back to 0.00 per μm, at 4.04 eV.", "Up to 9 eV, the mean ε₂, smoothed by 0.1 eV, has peaks of 2.6 at 4.5 eV, 6.7 at 5.5 eV, 2.2 at 6.4 eV and 1.2 at 7.2 eV.", "The mean index rises by 0.0362 from 656 to 486 nm, for an Abbe number of 21.7, which doesn't count, since the crystal absorbs at or near those wavelengths.", "Sunlight (AM1.5G) offers 8.4 mA/cm² above the band gap of 2.34 eV, of which a film 500 nm thick on a mirror, with no reflection at its front, absorbs 0.6. With only the radiative loss of a perfect absorber with that gap, a film's efficiency would be 1.2%.", "A weaker band lies below the main absorption, and the onset at 1 per μm may be either's.", "The remaining notes are on the crystal's structure and ground state.", "Its volume ends 6% smaller than in the measured structure from which it began. The calculation leaves out thermal and zero-point expansion.", "In our tests on crystals of molecules, so narrow a gap in r²SCAN+rVV10 was typically 25 to 40% narrower than HSE06's, which may itself be too narrow."]}, "run_times": {"this_property": ["HSE06 single point with band energies (56 atoms, 30 k-points, bands at 6 k-points): 58 s on 32 vCPUs (Intel Xeon).", "r²SCAN+rVV10 single point with independent-particle optics (56 atoms, 40 k-points, 20-point k-mesh for the optics, 230 bands, k·p interpolation between the k-points): 1.7 min on 16 vCPUs (Intel Xeon).", "r²SCAN+rVV10 single point with independent-particle optics (56 atoms, 40 k-points, 1 k-point for the optics, 67 empty bands): 58 s on 16 vCPUs (Intel Xeon).", "Together these used 73 vCPU-minutes."]}}